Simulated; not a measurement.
{"molecule": "HfClBr2", "what": "The cross section and rate for the ionisation of dibromochlorohafnium by electrons, with its polarisability, in the gas", "formula": "Br2ClHf", "about": "Each species is calculated as one molecule in vacuum, in its lowest form found. Molecules are chosen to fill series, and some have never been made.", "series": ["The ions of MClBr2, in the gas", "The ions of HfBr2X, in the gas", "The ions of HfClX2, in the gas", "The ions of HfClₙBr2, in the gas", "The ions of HfCl₃₋ₙBrₙ, in the gas", "The ions of HfClBrₙ, in the gas"], "method": {"structure": "The lowest form found of the neutral, a doublet, from starts that the learned potential OrbMol-v2 proposed. It was relaxed in ωB97X-D3(BJ), in PySCF.", "cross_section": "The binary-encounter-Bethe (BEB) model of Kim and Rudd (Phys. Rev. A 50, 3954), a formula with no fitted constant, on the binding and kinetic energies of Hartree–Fock orbitals from PySCF 2.15.1. Those are in def2-TZVP. The level with the largest share (100%) of the orbital that ωB97X-D3(BJ)'s ion lacks is moved to ωB97M-V's vertical ionisation energy, as is any that lies above that, and the others keep Hartree–Fock's energies, which are often too deep. The rates depend strongly on those levels, so they're rougher than the peak. It's the total over all the ions that a collision gives, but leaves out excitation followed by autoionisation. Orbitals of like energies are listed together. Atoms beyond Ne have that basis uncontracted, and SBKJC core potentials, after Huo and Kim (Chem. Phys. Lett. 319, 576). Ionisation from those cores is left out.", "on_G₀W₀'s_levels": "The same sum, on ωB97X-D3(BJ)'s orbitals in that basis, with their binding energies from PySCF's G₀W₀ (density-fitted, by analytic continuation), and with no level moved. Each estimates a band of the photoelectron spectrum, without spin–orbit coupling, though beyond about 20 eV a real band often breaks up into satellites. Levels that DFT puts deeper than 40 eV only keep DFT's energies, and are marked so. A level's make-up is Löwdin's, in the free atoms' orbitals. Each spin has levels of its own, which only roughly stand for the ion's multiplets.", "dipole_and_polarisability": "ωB97M-V without its VV10 term, in PySCF, with all electrons in x2c-TZVPPall and diffuse functions. The polarisability is the electronic part alone, from the dipole in small static fields."}, "checks_against_measurements": ["On 1 measured peak cross section of a transition metal's compound, BEB on Hartree–Fock's levels is off by 0.30 Å² (2.0%), but that is too few to judge. BEB on G₀W₀'s levels is off by 9.7%.", "The rates, and the cross sections away from the peak, aren't checked.", "On 23 measured first photoelectron bands of transition metals' compounds (mostly closed shells), G₀W₀ is off by a mean of 0.25 eV (2.6%) and at most 0.7 eV, which passes the limit of 5% that was set beforehand. Their deeper levels aren't checked.", "On 16 measured polarisabilities (of hydrides, halides, three metallocenes and OsO4), ωB97M-V is off by a mean of 0.31 Å³ (3.6%), which passes the limit of 6% that was set beforehand, as do its trends. It had no case like this one, so this counts as unchecked."], "vertical_ionisation_energy_eV": {"ωB97M-V": 7.9, "PBE0-D3(BJ)": 7.88, "r²SCAN-D4": 7.93, "B2GP-PLYP-D3(BJ)": 7.82, "CCSD(T)": 7.84}, "Hartree–Fock_orbitals_[binding_eV,kinetic_eV,electrons]": [[9.2, 27.6, 1, "moved to the ionisation energy"], [11.7, 18.2, 2], [12.1, 17.3, 5], [12.3, 17.3, 1], [12.8, 21.6, 2], [13.3, 22.1, 2], [13.5, 21.4, 4], [14.7, 23.4, 2], [28.1, 14.2, 4], [29.5, 15.6, 2], [45.3, 44.6, 1], [46.7, 42.9, 5], [83.2, 33.1, 2]], "BEB_cross_section_Å²": {"8 eV": 0.0119, "10 eV": 0.272, "12 eV": 0.539, "15 eV": 2.73, "20 eV": 6.71, "30 eV": 11.2, "50 eV": 14.3, "70 eV": 14.7, "100 eV": 13.8, "200 eV": 10.5, "500 eV": 5.99, "1000 eV": 3.58}, "its_peak": {"eV": 64, "Å²": 14.7}, "BEB_rate_coefficient_for_Maxwellian_electrons_m³_per_s": {"kT = 2 eV": {"value": 5e-16, "with_the_methods'_highest_and_lowest_ionisation_energies": [4.9e-16, 5.1e-16]}, "kT = 3 eV": {"value": 3.8e-15, "with_the_methods'_highest_and_lowest_ionisation_energies": [3.7e-15, 3.8e-15]}, "kT = 5 eV": {"value": 2.3e-14, "with_the_methods'_highest_and_lowest_ionisation_energies": [2.3e-14, 2.4e-14]}, "kT = 10 eV": {"value": 1.1e-13, "with_the_methods'_highest_and_lowest_ionisation_energies": [1.1e-13, 1.1e-13]}}, "on_G₀W₀'s_levels": {"G₀W₀_levels_[binding_eV,kinetic_eV,electrons,make-up]": [[7.9, 27.0, 1, "69% Hf 5d, 27% Hf 6s"], [11.2, 18.7, 2, "91% Br 4p"], [11.6, 17.7, 6, "89% Br 4p"], [12.1, 21.9, 2, "63% Br 4p, 34% Cl 3p"], [12.6, 22.1, 4, "70% Cl 3p"], [12.7, 22.1, 2, "62% Br 4p"], [13.7, 22.8, 2, "62% Cl 3p, 21% Br 4p"], [23.9, 14.5, 4, "88% Br 4s"], [24.9, 15.4, 2, "83% Cl 3s"], [42.2, 43.3, 3, "99% Hf 5p", "DFT's"], [42.7, 43.1, 3, "99% Hf 5p", "DFT's"], [74.8, 33.6, 2, "99% Hf 5s", "DFT's"]], "BEB_cross_section_Å²": {"8 eV": 0.00951, "10 eV": 0.271, "12 eV": 0.77, "15 eV": 3.59, "20 eV": 7.85, "30 eV": 12.8, "50 eV": 16.0, "70 eV": 16.2, "100 eV": 15.2, "200 eV": 11.5, "500 eV": 6.48, "1000 eV": 3.87}, "its_peak": {"eV": 62, "Å²": 16.3}, "BEB_rate_coefficient_for_Maxwellian_electrons_m³_per_s": {"kT = 2 eV": 6.1e-16, "kT = 3 eV": 4.6e-15, "kT = 5 eV": 2.8e-14, "kT = 10 eV": 1.3e-13}, "agreement": "Its first level, at 7.92 eV, is within 1% of ωB97M-V's vertical ionisation energy without its spin–orbit shift. Its peak is 11% above that on Hartree–Fock's levels, and its rate at kT = 3 eV is 22% above theirs."}, "in_ωB97M-V": {"dipole_moment_D": 0.09, "mean_polarisability_Å³": 14.8}, "atoms_in_ωB97X-D3(BJ)_Å": "Hf 0.000 0.000 0.000; Cl 0.530 -2.258 0.116; Br -2.247 0.693 -0.753; Br 1.689 1.688 0.626", "run_times": ["ωB97X-D3(BJ) relaxations of a neutral species, with its vibrations, and its single points in four functionals and with spin–orbit coupling, and its ions at that structure, its Hartree–Fock orbitals and its dipole in small fields, in PySCF (4 atoms): 574 s on 8 vCPUs (AMD EPYC).", "ωB97X-D3(BJ) single points of a neutral and its cation, with the neutral's Hartree–Fock orbitals and G0W0 levels, in PySCF (4 atoms): 159 s on 4 vCPUs (AMD EPYC)."]}